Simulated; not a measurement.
{"formula": "Cd3ZnTe4", "space_group": "P-43m", "property": "shifts of the vibrations at Γ with pressure", "method": {"name": "harmonic modes at Γ, from force constants by displacements in r²SCAN+rVV10, in cells with 2% less and more volume, with the shape and atoms relaxed", "program": "The DFT code, with our own scripts for the modes and their slopes", "known_error": "In our tests on 14 insulators without moments, half of 62 measured slopes, all under 10 cm⁻¹ per GPa, were met within 0.4, and nine in ten within 1.1."}, "notes": ["A Grüneisen parameter is −d ln ν/d ln V, and a slope is that times the frequency over the bulk modulus, both at zero pressure and 0 K.", "Under 50 cm⁻¹ neither a Grüneisen parameter nor a slope counts as a value, since a small error in the forces can change them much.", "In our tests, two codes' Grüneisen parameters differed by up to 0.15 for lines above 170 cm⁻¹, and mostly by up to 0.4 for those from 90 to 150, and none under 90 was compared. For a line near 90 cm⁻¹ that pressure softens fast, they were −5.9 and −4.4.", "Polar modes are taken at their transverse frequencies.", "The values leave out spin–orbit coupling.", "The remaining notes are on the crystal's structure and ground state.", "The gap in r²SCAN+rVV10 is typically 20 to 30% too narrow, by our tests.", "With spin–orbit coupling a gap in r²SCAN+rVV10 is usually too narrow, so it needn't be nearer the real one than the gap without."], "structure": {"cell": {"a": 6.406}, "sites": [["Cd", "3c", 0, 0.5, 0.5], ["Zn", "1a", 0, 0, 0], ["Te", "4e", 0.2393, 0.2393, 0.2393]], "relaxed_in": "r²SCAN+rVV10", "starting_structure": "an ordered model of a disordered alloy, made by putting other elements into a structure from the Materials Project or the Crystallography Open Database and relaxing it with the learned potential PET-OMat"}, "values": {"highest_mode_slope_cm-1_per_GPa": 7.8, "highest_mode_gruneisen_parameter": 2.1, "least_gruneisen_parameter_of_modes_from_50_cm-1": 1.3, "modes": [{"frequency_cm-1": 34, "symmetry": "T1", "allowed_in": "neither Raman nor infrared", "gruneisen_parameter": null, "slope_cm-1_per_GPa": null, "kinetic_energy_and_motion": "Cd 59%, Te 41%"}, {"frequency_cm-1": 41, "symmetry": "T2", "allowed_in": "Raman and infrared", "gruneisen_parameter": null, "slope_cm-1_per_GPa": null, "kinetic_energy_and_motion": "Te 42%, Cd 38%, Zn 20%"}, {"frequency_cm-1": 133, "symmetry": "A1", "allowed_in": "Raman", "gruneisen_parameter": 1.5, "slope_cm-1_per_GPa": 4.5, "kinetic_energy_and_motion": "Te 100%"}, {"frequency_cm-1": 134, "symmetry": "E", "allowed_in": "Raman", "gruneisen_parameter": 1.4, "slope_cm-1_per_GPa": 4.0, "kinetic_energy_and_motion": "Te 100%"}, {"frequency_cm-1": 138, "symmetry": "T2", "allowed_in": "Raman and infrared", "gruneisen_parameter": 1.3, "slope_cm-1_per_GPa": 4.1, "kinetic_energy_and_motion": "Cd 80%; stretches Cd–Te"}, {"frequency_cm-1": 144, "symmetry": "T2", "allowed_in": "Raman and infrared", "gruneisen_parameter": 1.7, "slope_cm-1_per_GPa": 5.6, "kinetic_energy_and_motion": "Te 55%, Cd 45%; stretches Cd–Te"}, {"frequency_cm-1": 154, "symmetry": "T1", "allowed_in": "neither Raman nor infrared", "gruneisen_parameter": 2.0, "slope_cm-1_per_GPa": 6.7, "kinetic_energy_and_motion": "Te 59%, Cd 41%; stretches Cd–Te"}, {"frequency_cm-1": 166, "symmetry": "T2", "allowed_in": "Raman and infrared", "gruneisen_parameter": 2.1, "slope_cm-1_per_GPa": 7.8, "kinetic_energy_and_motion": "Zn 67%, Te 33%; stretches Zn–Te"}], "bulk_modulus_GPa": 45}, "ground_state": {"method": "r²SCAN+rVV10", "program": "dft", "energy_above_hull_meV_per_atom": 8, "magnetic_order": "none"}, "notes_on_the_results": {"notes": ["A separate calculation of its harmonic spectrum, by frozen waves, found no imaginary mode at its own wavevectors."]}, "run_times": {"this_property": ["r²SCAN+rVV10 relaxation in a fixed cell, 3 runs (8 atoms, 128 k-points): from 12 s (1 step) to 15 s (2 steps) on 4 vCPUs (AMD EPYC), summing to 41 s.", "r²SCAN+rVV10 finite-difference Γ-point phonons with their ground state, 4 runs (8 atoms): from 32 s (5×5×5 k-mesh) to 91 s (500 k-points) on 16 vCPUs (AMD EPYC), summing to 4.8 min.", "Together these used 79 vCPU-minutes."]}}